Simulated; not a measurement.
{"formula": "CaMnFeAs2", "space_group": "I-4m2", "property": "Bader charges", "method": {"name": "r²SCAN, with Bader's analysis of the density", "program": "our DFT code", "known_error": "In our tests on over 100 crystals, our DFT code's and VASP's mean charges of an element differed by 0.01 e in the median, and by about 0.3 e at most, in perchlorates, where our DFT code's match a calculation with all the electrons."}, "notes": ["A Bader charge is not an oxidation state: in a salt it's usually smaller, and in an alloy it also counts how the atoms share the space.", "Our own script averages the atoms' charges, and gives any maximum of the density on a bond between two like atoms of a non-metal or metalloid to those atoms.", "Electrons between the atoms, as in an electride, count as an atom's unless the density has a maximum there.", "The remaining notes are on the crystal's structure and ground state.", "r²SCAN puts the magnetic metals Cr, Fe and Co too low in energy beside many of their compounds, so one that has been made can seem unstable, most of all where that element is among its competing phases.", "r²SCAN can give a metal moments that are too large, or that the real one lacks, and can choose the wrong order."], "caution": "The crystal's structure or ground state is in some doubt; see the notes after the results.", "values": {"mean_charges_e": {"Ca": 1.48, "Mn": 0.7, "Fe": 0.46, "As": -1.32}, "mean_basin_volumes_Å3": {"Ca": 14.8, "Mn": 12.8, "Fe": 13.5, "As": 28.0}}, "structure": {"cell": {"a": 3.917, "c": 12.66}, "sites": [["Ca", "2a", 0, 0, 0], ["Mn", "2c", 0, 0.5, 0.25], ["Fe", "2d", 0, 0.5, 0.75], ["As", "4e", 0, 0, 0.3693]], "relaxed_in": "r²SCAN", "starting_structure": "a calculated one from the Alexandria database"}, "ground_state": {"method": "r²SCAN", "program": "our DFT code", "energy_above_hull_meV_per_atom": 77, "magnetic_order": "antiferromagnetic"}, "notes_on_the_results": {"notes": ["The remaining notes are on the crystal's structure and ground state.", "In its magnetic order, a distortion strains the crystal by up to 1.8% and shifts atoms by up to 0.08 Å, which is averaged out in the structure that is given.", "The ground state's bands, in r²SCAN, touch or overlap only slightly, and that functional can close a real gap."]}, "run_times": {"this_property": ["Our DFT code, r²SCAN single point with Bader charges (20 atoms, 240 k-points, spin-polarised): 92 s on 16 vCPUs (AMD EPYC)."]}}